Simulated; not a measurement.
{"formula": "Mn3(BO3)2", "space_group": "Pnnm", "property": "surface energy and band edges", "of": {"face": "(0 1 0)", "termination": "O, with B at 0.34 Å, 2 O at 0.60 Å and 3 Mn at 1.81 Å beneath it as cut"}, "method": {"name": "r²SCAN+U (U = 1.7 eV on Mn) on a slab, with HSE06 for the band edges that are marked so", "program": "dft", "known_error": "Magnets with a gap are untested, and on ten faces of other crystals ionisation energies were on average 0.8 eV too low in r²SCAN and 0.4 eV off in HSE06, and up to 1.7 and 1.1 too low. No slab in those tests had a U."}, "notes": ["The slab was started in the crystal's magnetic order, and no other was tried at the face.", "The band edges are the crystal's own, and leave out the face's states in the gap.", "The moments are sizes, for each element's outermost atoms, however deep those lie. Each is within a sphere whose radius is about 0.4 of its atom's shortest bond, so a change in that bond at the face changes the value by that alone.", "The cut isn't flat, but goes round some atoms.", "The cut breaks 19.8 Mn–O (2.23 to 2.27 Å) bonds per nm², for the two new faces together.", "With a U, the d or f electrons at a face may have several states, and no other was sought.", "The slab is bare and stoichiometric. A learned potential (PET-OMat) chose its cut and starting positions, from which r²SCAN+U relaxed it, with its middle held. A reconstruction may have been missed.", "The remaining notes are on the crystal's structure and ground state.", "A non-collinear magnetic order, of which none was calculated, may be lower.", "In our tests on oxides of divalent Mn or Ni, the gap in r²SCAN with a U was mostly too narrow, by up to 1.8 eV.", "r²SCAN+U can choose the wrong magnetic order, or give one to a crystal that really has none."], "caution": "Some of these results are doubtful; see the notes after them.", "structure": {"cell": {"a": 4.657, "b": 5.686, "c": 8.696}, "sites": [["Mn", "2a", 0, 0, 0], ["Mn", "4f", 0, 0.5, 0.1882], ["B", "4g", 0.4606, 0.2573, 0], ["O", "4g", 0.2541, 0.682, 0], ["O", "8h", 0.1894, 0.7128, 0.3648]], "relaxed_in": "r²SCAN+U (U = 1.7 eV on Mn)", "starting_structure": "a measured one from the Crystallography Open Database", "slab": {"atoms": 132, "thickness_A": 17.1, "surface_cell": {"a": 8.7, "b": 9.31, "gamma": 90.0}}}, "values": {"surface_energy_J_per_m2": 1.1, "ionisation_energy_eV": 6.41, "electron_affinity_eV": 3.19, "ionisation_energy_hse06_eV": 7.09, "electron_affinity_hse06_eV": 2.87, "gap_at_face_eV": 1.91, "filled_surface_states_above_valence_top_eV": 0.85, "empty_surface_states_below_conduction_bottom_eV": 0.47, "tensile_surface_stress_averaged_over_directions_N_per_m": 0.7, "outer_atoms_move_out_from_slab_middle_A": {"O": -0.52}, "moment_within_spheres_of_topmost_atoms_μB": {"Mn": 4.08}, "their_moment_within_spheres_in_the_crystal_μB": {"Mn": 4.24}}, "ground_state": {"method": "r²SCAN+U", "program": "dft", "energy_above_hull_meV_per_atom": 0, "magnetic_order": "antiferromagnetic", "kind_of_order_is_decided_in_this_method": false}, "notes_on_the_results": {"notes": ["Relaxing doubles the face's cell.", "It moves O atoms by up to 1.3 Å, so the values are of a face that has rearranged, and may no longer end as it was cut.", "The surface stress isn't converged with thickness: a thinner slab gives 0.3 N/m.", "The remaining notes are on the crystal's structure and ground state.", "The magnetic order is undecided, since the lowest states are too close to rank with confidence.", "The gap depends on the order: in r²SCAN+U and on the same k-points, another state, with a net moment of 5.0 μB per formula unit, has a gap that is 0.18 eV narrower."]}, "run_times": {"this_property": ["The learned potential PET-OMat, first guess at the structure, which DFT may not use (22 atoms): 15 s on 4 vCPUs (Intel Xeon).", "The learned potential PET-OMat, screening and relaxations of candidate slabs, 4 runs: from 72 s (at most 96 atoms, 1 face) to 7.9 min (at most 96 atoms, 12 faces) on 16 vCPUs, summing to 18 min.", "r²SCAN+U relaxation in a fixed cell (66 atoms, 8 k-points, spin-polarised, cell with vacuum, 5 steps): 91 s on 16 vCPUs (AMD EPYC).", "r²SCAN+U single point, 2 runs (spin-polarised): 30 s (22 atoms, 60 k-points) and 5.7 min (66 atoms, 10 k-points, cell with vacuum) on 4 vCPUs.", "r²SCAN+U relaxation in a fixed cell, 5 runs (spin-polarised, cell with vacuum): from 42 s (44 atoms, 12 k-points, 5 steps) to 2.8 min (132 atoms, 4 k-points, 7 steps) on 16 vCPUs (AMD EPYC), summing to 7.9 min.", "r²SCAN+U single point, 10 runs (spin-polarised): from 11 s (22 atoms, 60 k-points) to 3.4 min (132 atoms, 9 k-points, cell with vacuum) on 16 vCPUs (AMD EPYC), summing to 11 min.", "r²SCAN+U single point with band energies, 3 runs (spin-polarised, cell with vacuum): from 2.4 min (66 atoms, 20 k-points, bands at 38 k-points) to 9.3 min (132 atoms, 9 k-points, bands at 17 k-points) on 16 vCPUs (AMD EPYC), summing to 16 min.", "r²SCAN+U single point with band energies, 2 runs (22 atoms, bands at 1 k-point, spin-polarised): 18 s (24 k-points) and 21 s (32 k-points) on 4 vCPUs (AMD EPYC).", "HSE06 single point with band energies (22 atoms, 24 k-points, bands at 2 k-points, spin-polarised): 40 s on 16 vCPUs (AMD EPYC).", "HSE06 single point, 3 runs (spin-polarised, cell with vacuum): from 1.7 min (44 atoms, 9 k-points) to 5.3 min (88 atoms, 4 k-points) on 16 vCPUs (AMD EPYC), summing to 10 min.", "Together these used 18 vCPU-hours.", "These runs were for 3 cuts of its faces together."]}}